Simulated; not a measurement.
{"formula": "Pb3Cu3(PO4)4", "space_group": "C2/c", "property": "relaxed structure and formation energy", "method": {"name": "r²SCAN+U (U = 3 eV on Cu)", "program": "dft", "known_error": "On oxides, oxysalts and halides of mono- and divalent Cu in our tests, each left out of the fit of its elements' energies, it missed measured formation enthalpies by 0.02 eV per atom on average. Its competing phases and elements may have used any of our builds. Put on one zero, their energies agreed within 0.13 meV per atom in nine of ten, but about one magnetic run in fifty ended in another state."}, "notes": ["A learned potential took the relaxation's first steps, and DFT finished it. No distortion of lower symmetry was looked for, except any that an order of spins or orbitals brings, so the crystal may be unstable against one.", "The values with spin–orbit coupling rest on a further run, with no atom moved and the spins started along c. All the others leave it out. In our tests on four compounds of Pb, formation energies lay 0.12 eV per atom below measured enthalpies on average without the coupling, and 0.03 below with it.", "The hull is built from a list of measured and predicted phases of these elements, in the same method. Most of those were relaxed by a learned potential and then loosely by DFT, which in a few left the potential's cell as it was.", "The energies of the metals with a U, and of O₂, F₂ and Cl₂, each have a shift that is fitted to measured formation enthalpies.", "A label such as Pb1 counts that element's sites, in the structure's order.", "The formation energy is relative to fcc Pb, Cu's fitted energy, black P (measured enthalpies usually start from red P or else from white P, which lies higher) and O₂'s fitted energy.", "Our list of phases has no other structure of this formula, so none was compared.", "In our tests on ten oxides and oxychlorides of divalent Cu, the gap in r²SCAN with a U missed measured ones by 0.4 eV on average, and was from 1.0 too narrow to 0.4 too wide.", "r²SCAN+U can choose the wrong magnetic order, or give one to a crystal that really has none.", "Where Cu is beyond divalent, the gap and the moments can be false: r²SCAN with a U gave both to LaCuO₃, whose films are paramagnetic metals (Wang et al., arXiv:2504.07369, 2025)."], "caution": "Some of these results are doubtful; see the notes after them.", "values": {"formation_energy_eV_per_atom": -1.975, "energy_above_hull_meV_per_atom": 0, "band_gap_eV": 2.18, "gap_is_direct": false, "least_direct_gap_eV": 2.21, "density_g_per_cm3": 5.61, "volume_Å3_per_atom": 13.58, "magnetic_order": "ferrimagnetic", "kind_of_order_is_decided_in_this_method": false, "net_moment_μB_per_formula_unit": 1.0, "formation_energy_with_spin_orbit_eV_per_atom": -1.933, "band_gap_with_spin_orbit_eV": 2.16, "dimensions_of_bonding": 3, "is_polar": false, "nearest_neighbours_Å": {"P–O": 1.52, "Cu–O": 1.92, "Pb–O": 2.35}, "neighbours": {"Pb1": "6 O (2 at 2.35, 2 at 2.54 and 2 at 2.76 Å)", "Pb2": "8 O at 2.43 to 2.94 Å [1 more O at 3.23 Å]", "Cu1": "4 O (2 at 1.92 and 2 at 1.97 Å) [CuO₄ square]", "Cu2": "5 O at 1.93 to 2.10 Å [CuO₅ trigonal bipyramid]", "P1 and P2": "4 O at 1.52 to 1.58 Å", "O1": "1 P at 1.52 Å and 2 Pb at 2.58 and 2.64 Å", "O2": "1 P at 1.53 Å and 2 Pb at 2.35 and 2.94 Å", "O3, O5 and O6": "1 P at 1.54 to 1.57 Å, 1 Cu at 1.92 to 1.96 Å (P–O–Cu 128 to 137°) and 1 Pb at 2.43 to 2.63 Å", "O4": "1 P at 1.54 Å, 1 Cu at 2.10 Å (P–O–Cu 117°) and 2 Pb at 2.69 and 2.76 Å", "O7": "1 P at 1.58 Å, 2 Cu at 1.97 and 2.10 Å and 1 Pb at 2.73 Å", "O8": "1 P at 1.54 Å, 1 Cu at 2.02 Å (P–O–Cu 120°) and 1 Pb at 2.86 Å"}, "shortest_distances_of_other_pairs_Å": {"Cu–Cu": 3.41, "Pb–Cu": 3.57}, "lowest_mixture_of_other_formulas": [{"formula": "Cu3(PO4)2", "space_group": "P-1", "share_of_atoms": 0.5, "formation_energy_eV_per_atom": -1.772, "structure_is_from": "the Materials Project"}, {"formula": "Pb3(PO4)2", "space_group": "C2/c", "share_of_atoms": 0.5, "formation_energy_eV_per_atom": -2.159, "structure_is_from": "the Materials Project"}], "energy_above_that_mixture_meV_per_atom": -9}, "structure": {"cell": {"a": 17.749, "b": 4.936, "c": 17.917, "beta": 115.89}, "sites": [["Pb", "4e", 0, 0.2125, 0.25], ["Pb", "8f", 0.1076, 0.1944, 0.0946], ["Cu", "4c", 0.25, 0.25, 0], ["Cu", "8f", 0.2237, 0.2235, 0.3519], ["P", "8f", 0.1352, 0.244, 0.4702], ["P", "8f", 0.1517, 0.2729, 0.7387], ["O", "8f", 0.0541, 0.167, 0.4737], ["O", "8f", 0.0671, 0.1292, 0.7098], ["O", "8f", 0.1328, 0.1824, 0.3849], ["O", "8f", 0.1414, 0.4181, 0.2425], ["O", "8f", 0.1558, 0.4553, 0.9946], ["O", "8f", 0.1788, 0.2128, 0.6677], ["O", "8f", 0.2072, 0.0666, 0.5367], ["O", "8f", 0.2186, 0.1731, 0.8228]], "relaxed_in": "r²SCAN+U (U = 3 eV on Cu)", "before_relaxation": {"source": "a calculated one from the Materials Project", "space_group": "C2/c", "cell": {"a": 17.903, "b": 4.992, "c": 18.129, "beta": 116.01}, "sites": [["Pb", "4e", 0, 0.2116, 0.25], ["Pb", "8f", 0.1072, 0.1959, 0.0948], ["Cu", "4c", 0.25, 0.25, 0], ["Cu", "8f", 0.2249, 0.221, 0.3528], ["P", "8f", 0.1352, 0.2437, 0.4699], ["P", "8f", 0.1506, 0.2737, 0.7381], ["O", "8f", 0.0535, 0.1683, 0.4729], ["O", "8f", 0.0657, 0.1316, 0.7081], ["O", "8f", 0.1324, 0.1817, 0.3849], ["O", "8f", 0.1402, 0.4183, 0.2415], ["O", "8f", 0.1556, 0.4566, 0.9945], ["O", "8f", 0.1773, 0.2136, 0.6668], ["O", "8f", 0.2069, 0.0649, 0.5369], ["O", "8f", 0.2172, 0.1735, 0.8221]]}}, "notes_on_the_results": {"notes": ["Through its 6 O, Pb1 shares edges with 2 Pb and 2 Cu, and corners with 6 P. Through its 8 O, Pb2 shares edges with 2 Pb, 2 Cu and 2 P, and corners with 2 Cu and 4 P. Through its 4 O, Cu1 shares edges with 2 Pb, and corners with 2 Cu (Cu–O–Cu 124°) and 4 P. Through its 5 O, Cu2 shares edges with 2 Pb, and corners with 2 Pb, 1 Cu (Cu–O–Cu 124°) and 5 P. Through its 4 O, P1 shares an edge with 1 Pb, and corners with 3 Pb and 4 Cu. Through its 4 O, P2 shares an edge with 1 Pb, and corners with 4 Pb and 3 Cu.", "The relaxed crystal is itself among the listed phases, one from the Materials Project, and the Materials Project or the COD lists a sample in its space group.", "The magnetic order is undecided, since the lowest states are too close to rank with confidence.", "Occupations of the d shells' natural orbitals, out of 1 for each spin, with U = 3 eV on Cu: Cu1, majority 1.00 × 3, 0.99, 0.98 and minority 1.00 × 3, 0.98, 0.31; Cu2, majority 1.00 × 3, 0.99 × 2 and minority 1.00 × 3, 0.99, 0.27.", "The electrons with a U may settle in several states, and this is the lowest that a search found in this cell.", "The band gap is indirect, from a point near k = (1, 0.44, −0.08) to Γ. Both edges of the gap belong to the minority spin. The least direct gap within one spin lies at the zone-boundary point k = (1, 0, 0). Here k is in the reciprocal axes of the conventional cell."]}, "run_times": {"relaxation_and_ground_state": ["The learned potential PET-MAD, first guess at the structure, which DFT may not use (52 atoms): 15 s on 4 vCPUs (AMD EPYC).", "r²SCAN+U single point, 29 runs: from 13 s (52 atoms, 24 k-points, light settings) to 89 s (52 atoms, 64 k-points, spin-polarised) on 16 vCPUs (AMD EPYC), summing to 18 min.", "r²SCAN+U search for the lowest filling of the orbitals, 2 runs (52 atoms, 5 k-points, spin-polarised, light settings): 54 s to 7.8 min each on 4 vCPUs (AMD EPYC).", "r²SCAN+U relaxation (52 atoms, 24 k-points, spin-polarised, 7 steps): 56 s on 16 vCPUs (AMD EPYC).", "r²SCAN+U single point with band energies, 3 runs (52 atoms, spin-polarised): from 35 s (15 k-points, bands at 19 k-points) to 1.7 min (64 k-points, bands at 52 k-points) on 16 vCPUs (AMD EPYC), summing to 3.9 min.", "r²SCAN+U+SOC single point with band energies (52 atoms, 15 k-points, bands at 19 k-points): 2.2 min on 16 vCPUs (AMD EPYC).", "Together these used 7.2 vCPU-hours."]}}